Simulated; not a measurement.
{"formula": "Cu2SiSe3", "space_group": "Cc", "property": "large polarons", "method": {"name": "r²SCAN, by Fröhlich's model and Feynman's solution of it, from the band masses, the Born charges and the vibrations at Γ", "program": "dft", "known_error": "In our tests on six simple semiconductors and halides, the electrons' coupling lay within 20% of the value that follows from measurements in five (listed by Devreese, arXiv:cond-mat/0004497) and was half of it in CuCl (whose measured phonon we took from memory), and holes, edges of d or f bands and compounds of Pb, Bi or Po weren't tested."}, "notes": ["Spin–orbit coupling is left out. Where an edge is made of the levels of Se, other than s levels, it can change that carrier's mass severalfold, and the other values change with the mass.", "Masses are in electron masses, at the polar phonons' energy from each band edge, and α is the Fröhlich coupling. The model leaves out short-range forces, which can trap a carrier whatever its α.", "Here k is in the reciprocal vectors of the cell that is given.", "The remaining notes are on the crystal's structure and ground state.", "r²SCAN puts Cu's and Ag's filled d levels too high, so such a compound's gap is typically 0.6 to 1.1 eV too narrow, and can close."], "caution": "Some of these results are doubtful; see the notes after them.", "values": {"electron_frohlich_coupling": 0.112, "electron_polaron_binding_meV": 3.8, "electron_polaron_mass_m_e": 0.14, "hole_frohlich_coupling": 0.256, "hole_polaron_binding_meV": 8.6, "hole_polaron_mass_m_e": 0.53, "mean_longitudinal_polar_phonon_meV": 34}, "structure": {"cell": {"a": 6.676, "b": 11.729, "c": 6.681, "beta": 108.48}, "sites": [["Cu", "4a", 0, 0.0869, 0], ["Cu", "4a", 0.0093, 0.2549, 0.5022], ["Si", "4a", 0.0264, 0.4152, 0.0232], ["Se", "4a", 0.383, 0.4153, 0.1219], ["Se", "4a", 0.3877, 0.0786, 0.1438], ["Se", "4a", 0.388, 0.2417, 0.6259]], "relaxed_in": "r²SCAN", "starting_structure": "a calculated one from the Materials Project"}, "ground_state": {"method": "r²SCAN", "program": "dft", "energy_above_hull_meV_per_atom": 19, "magnetic_order": "none"}, "notes_on_the_results": {"notes": ["ε∞ is 10.32 and ε₀ is 12.3, and 1/ε∞ − 1/ε₀, as a mean over directions, is 0.0152. The longitudinal polar modes that screen most lie between 17 and 54 meV. One mean stands for them only roughly.", "Electrons, at Γ: the conductivity mass is 0.13, and α uses ⟨√m⟩² = 0.13. Summed over the polar modes, α is 0.11, and with a mean phonon of 34 meV the length √(ħ/2mω) is 29.7 Å. The polaron is bound by 3.8 meV, and its mass is 0.14.", "Holes, at Γ: the conductivity mass is 0.49, and α uses ⟨√m⟩² = 0.69. Summed over the polar modes, α is 0.26, and with a mean phonon of 33 meV the length √(ħ/2mω) is 12.9 Å. The polaron is bound by 8.6 meV, and its mass is 0.53. With the band's anisotropy, the coupling adds to the polaron's mass, to first order, as α = 0.44 would in a round band. By direction and band, the masses run from about 0.12 to 6.7 or more, so one mass stands for them only roughly. Another valley at the zone-boundary point k = (0, 1, 0), 0.10 eV further from the gap, is left out.", "Each band within 0.12 eV of an edge is calculated out to 0.4 Å⁻¹ from it, and interpolated smoothly between the calculated directions. The conductivity mass is from the carriers' mean squared speed in those bands, by Boltzmann's weights. Their kT is set to two fifths of the phonons' energy, so that a parabolic band's current would be carried at that energy.", "For the coupling and the range of masses, a band is taken as a parabola in each direction, which understates α and the polaron's mass where it flattens further out. Where it doesn't reach the phonons' energy, the parabola is fitted where it comes nearest to that, and is rough. In the coupling, a split-off band counts by its Boltzmann factor at 300 K, or is left out if it's over 0.04 eV away and flat in some direction. A polaron's mass is the conductivity mass times the factor that Feynman's whole solution gives for the ellipsoid that best fits its band.", "With so narrow a calculated gap, ε∞ and a light band's mass can be far off, and the polarons' values with them."]}, "run_times": {"this_property": ["r²SCAN DFPT Γ-point phonons, permittivity and Born charges with their ground state (12 atoms, 180 k-points): 57 min on 16 vCPUs (AMD EPYC).", "r²SCAN single point with band energies (12 atoms, 96 k-points, bands at 105 k-points): 18 s on 16 vCPUs (AMD EPYC).", "r²SCAN single point with band energies, 4 runs (12 atoms, 96 k-points): from 62 s (bands at 5 k-points) to 3.7 min (bands at 169 k-points) on 4 vCPUs (Intel Xeon), summing to 7.0 min.", "Together these used 16 vCPU-hours."]}}